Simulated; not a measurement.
{"film": "Rh", "face": "Rh(100)", "precursor": "[RhCl(PF3)2]2", "co_reactants": ["NH3"], "about": "A calculated cycle of thermal atomic layer deposition (ALD), in growth on one face of the film itself, so it says nothing of nucleation on another material. Its values are calculated, and use a measurement only where they say so. The precursor and the process may never have been tried, and volatility wasn't calculated. * marks an adsorbed species, (g) a gas and (s) a solid. Formulas show which atoms are joined, and no multiple bonds.", "caveat": "In rev-vdW-DF2's tests of this slab with Cl, CO and an adatom, a finer k-mesh than the energies' moved an energy of adsorption by up to 0.01 eV (0.6%), a wider cell (where the site was the same) by 0.007 eV (0.4%), and more held layers by 0.02 eV (1.1%), where the percentages are of those energies' mean size.", "series": ["Thermal ALD on Rh(100) with NH3, in which the metal's precursor changes", "Thermal ALD on Rh(100) from [RhCl(PF3)2]2, in which the co-reactant changes", "Thermal ALD from [RhCl(PF3)2]2 and NH3, in which the film or its face changes"], "conditions": "[RhCl(PF3)2]2 at 10 Pa for 2 s, then NH3 at 100 Pa for 10 s, each followed by 5 s in vacuum. Single RhCl(PF3)2 units are in equilibrium with larger molecules, which are taken to land as such units with no barrier.", "method": {"slab": "The slab was cut from the crystal at rev-vdW-DF2's lattice (a = 3.811 Å), and is 7.6 Å thick, with its lowest 60% of atoms held. In rev-vdW-DF2 its surface energy is 14% above that of the lowest face that was tried, (111).", "dft": "Plane-wave PAW DFT in our DFT code. Each adsorbed fragment and each step was calculated alone on a slab about 11 to 14 Å wide. Learned potentials proposed poses and paths, and rev-vdW-DF2 gave the structures and the adsorbates' harmonic vibrations. r²SCAN+rVV10, optB88-vdW and RPBE are single points on those. optB88-vdW is close kin to rev-vdW-DF2, so their agreement shows little. RPBE has no dispersion, and can leave a molecule unbound on those structures, which acts as a false barrier to its landing, so its kinetics means little for bulky precursors.", "network": "The steps were listed by rule: the loss of each ligand, the scissions of small fragments, chosen transfers of H and of ligands, and the ways to volatile products. A step outside that list may be faster. A metal complex or silane that any of our cycles doses is taken only in the pose in which it lands, even where a step makes it on the face. Some have a form that is lower by 0.2 to about 2 eV, so such a step can be far too slow.", "rates": "Harmonic transition-state theory, on the adsorbates' own modes less a saddle's lowest, with those under 50 cm⁻¹ raised to that, and ideal gases with their full entropy. There's no tunnelling, and equivalent paths count once. Diffusion and a molecule's landing in its adsorbed state are assumed to have no barrier. An atom joins or leaves a solid, with no barrier, as a bare adatom. On a flat face a lone one usually lies well above the solid, so the last ligand may leave more easily at a real step or island. A metal atom can also do so with one of the face's O, as at a kink, and in a further run with one halogen. Either can give etching, which may or may not be real. Where DFT's layers of a compound film's own elements, or of Al or Zn, gather into islands, atoms also pass straight between those and the solids, which can speed etching as well as growth, though a step's values are a lone adatom's. Other atoms first have to leave theirs.", "simulation": "Our own mean-field rate equations, with 15 sites a nm² and nothing fitted to measurements, ran from the clean face for up to 100 cycles. Residues can go on building up for thousands, so even a growth that isn't marked as still changing may later fall, or stop. By-products never return, one with a metal, Si or B but no C or H leaves no faster than its vapour pressure in that functional allows (where it isn't also a reactant, and the calculated solids and 100 Pa of O2 can make it up; RPBE's is often many powers of ten above the others', and can give false etching), and the face keeps its structure. In a cycle, residues stay on top and block the face, and a solid that their chemical potentials favour is only noted. The precursor was also run by itself, on the steps that all its cycles on this face share, and once more with its metal's carbides, nitrides, oxides and phosphides free to grow and one atomic layer of the film within reach. Any carbon of its own can also become graphite, with no barrier, in a third such run, and in no other. In those three its own O, and its N except on a nitride, are crowded as its other fragments are. No other solid has a surface of its own, so the model can miss the growth of an oxide that ends a real window. The cycles ended sooner only where they repeated exactly, or were very slow to integrate. Any others are marked as still changing if their deposit varied by over 5% plus 0.005 atoms a nm² in the last 30, unless they swing. A swing's mean can depend on the time steps. Bare foreign adatoms that are under 1e-20 a site name no solid, unless the face also holds islands of them, or bare carbon chains. A gas whose solids weren't calculated is assumed to have another halide's vapour pressure: RhCl3 takes RhI3's. In rev-vdW-DF2 at 300 °C, 37 pairs of one metal's like chlorides, bromides and iodides, of which at least one was under 100 Pa, differed by a mean 0.8 powers of ten (6% of the free energy of vaporisation), and Mo's and Rh's fluorides by up to 4.", "crowding": "A fragment's binding weakens as in DFT's layers of it, or of one with the same two or more atoms other than H, and steeply beyond the densest, which a small cell can make too sharp for a large ligand. Any other, and NH3, is raised by the layer's spreading pressure times its van der Waals footprint, and if it's volatile by at most its binding. Any attraction in DFT's layers is left out, unless single atoms gather into islands. A gas with a calculated vapour pressure counts as volatile above 1e-4 Pa, a sharp switch that can itself start or stop the growth. Only this cycle's own layers lend their curves, so another cycle on this face may crowd the same fragment differently. A molecule that may lie on top of the layer takes almost no room, so one that evaporates slowly can pile up past a layer. A metal complex's saddle is raised as its reactants are, and any other by the mean of its two sides. There are no hydrogen bonds between unlike species, so NH3 and H2O are hindered too much. In 5678 of our rev-vdW-DF2 calculations of a fragment or a saddle in a layer of another, made after this rule was chosen, the mean rise was 0.52 eV, and 0.80 eV by this rule, whose mean error was 0.50 eV (77% of the rises' mean size). 40% of those layers were of O, CO, Cl or F, and 75% on pure metals. A full layer can jam, since a step's products need their whole size in it, which can give a false lack of growth. Growth can be very sensitive to those sizes: making one residue 7% smaller cut one cycle's a hundredfold, and giving fragments that differ only in H their own sizes, in place of one, moved some onsets by over 200 K, in several functionals alike. The model also assumes that H crowds only H, that bare metal atoms crowd only each other, that a co-reactant's own O, N, halogen, Si, B, Al or Zn species crowd only each other (but for O beside a halide or oxide precursor), and that all the rest crowd each other. In DFT's layers those groups do crowd each other. The assumption stands in for a real layer's defects and for reactions on top of it, so the groups' amounts can add up to more than a real face holds. One further run has a single group."}, "checks_against_measurements": ["This model missed our pass mark against published processes (70% of each outcome right, and temperatures within 50 K, better than guessing their median and 75% in order). So did an earlier version, whose cases guided its changes. It ran at its own doses, on flat faces, and is fitted to no case, but wasn't built blind to any. Growth counted, self-limited or not, at any temperature that the paper tried, unless one foreign solid stayed favoured. The figures are rev-vdW-DF2's. Its new cases are too few for a pass. Of 6 processes that grew the metal, it grew it in 3, but all of those are just old cases with one more dose. In 6 that grew an oxide or a nitride, it grew no metal, but nothing else either. For 7 precursors, its temperatures of decomposition were a mean 219 K from the published ones (42% of the absolute temperature; +162 K with its sign), or 120 K (23%; +40 K) if their carbon can become graphite, against 85 K for guessing their median. Many of the published ones are only upper bounds, and one is disputed. On the old cases, which are no test of the changes, it grew the metal in 19 of the 24 that did (RPBE in 4, and rev-vdW-DF2 in 2 if every adsorbate crowds every other), and wrongly in 3 of the 11 that didn't. It was off by 78 K (16%; +58 K) in 18 lowest reported temperatures of growth, against 47 K for guessing, and by 267 K (50%; +255 K) in 8 of decomposition, or 126 K (24%; +37 K) with graphite, against 86 K. Temperatures outside 50 to 650 °C count as those ends, and without graphite 9 of the 15 precursors didn't decompose below 650 °C. Most of the processes that grew the metal burn the ligands of Ru, Rh or Ir, and none confirms the model's growth from a chloride, or of a silicide or an aluminide.", "The model also missed our pass mark on published processes for Co, Cu, Ni, Pt, W and four nitrides, with no silicide or aluminide among them. They were listed beforehand, but the model was then changed after runs on closely related cycles, and a few weren't calculated. In rev-vdW-DF2 it grew the metal in 13 of 15 that did (7 if every adsorbate crowds every other, and 4 in RPBE), though two of those were only a Cu precursor's own decomposition. The count stayed at 13 until more of nitrogen's steps were added, which made it 14, but that came after these results had been seen, so the gain is no test. It grew the metal in just 2 of 12 more that had been set aside as poorer tests. It grew a conducting nitride in 2 of 10 that did, and only from 450 °C. Of 28 that gave an oxide, another nitride or nothing, it wrongly grew the conductor in 11 (4 with that crowding), and nothing in 14. With O₂ or O₃ as the only co-reactant, all 12 processes of Co, Cu, Ni and W really gave oxides, but it gave the metal in 7. It was off by a mean 122 K (23% of the absolute temperature; +89 K with its sign) in 11 lowest reported temperatures of growth, most of all on the nitrides, against 79 K for guessing their median. In 11 temperatures of decomposition, many only bounds and none on Cu or Ni, it was off by 264 K (51%; +264 K), or 135 K (26%; +84 K) with graphite, against 66 K. Those figures count as 650 °C the 2 that didn't grow below that, and the 7 that didn't decompose (1 with graphite).", "Against the tabulated enthalpies of 26 whole reactions of 12 precursors (halides, carbonyls and RuO₄), for each molecule of precursor, the mean absolute error was 1.57 eV (47% of the mean size) in rev-vdW-DF2, 1.59 (47%) in r²SCAN+rVV10, 1.94 (57%) in optB88-vdW and 1.76 (52%) in RPBE. Every one was too far uphill in every method, so the methods' spread doesn't show this error. VASP repeated three of them in all but RPBE, and was a further 0.05 to 0.36 eV uphill (2% to 13% of the error). In rev-vdW-DF2, 93 differences between them of over 0.3 eV (5.1 on average) were 15% off, and 95% had the right sign. So rev-vdW-DF2 missed our pass mark (0.5 eV and 15%). For 3 that burn two precursors' ligands, the mean absolute error was 5.53 eV (8.9% of the mean size) in rev-vdW-DF2, 4.46 (7.1%) in r²SCAN+rVV10, 5.67 (9.1%) in optB88-vdW and 4.88 (7.8%) in RPBE. So rev-vdW-DF2 missed our pass mark (the same).", "Against 15 barriers of small molecules on Ru, Rh, Ir and NiAl, derived from measurements (three are those of functionals that match molecular beams, one of them RPBE), the mean absolute error was 0.41 eV (46% of the mean size) in rev-vdW-DF2, 0.50 (55%) in r²SCAN+rVV10, 0.35 (39%) in optB88-vdW and 0.16 (18%) in RPBE. On average rev-vdW-DF2 put the 7 from the gas 0.56 eV (77%) too low, the 5 splittings on the surface 0.29 eV (31%) too low and the 3 recombinations 0.28 eV (22%) too high. In rev-vdW-DF2, 29 differences between them of over 0.2 eV (0.87 on average) were 58% off, and 86% had the right sign. So rev-vdW-DF2 missed our pass mark (0.2 eV and 25%, with differences under 50% off and 85% right in sign). RPBE met it. Trends between faces are barely tested. No measured case had a halogen, a precursor or a large ligand, or was on Mo or a silicide.", "Against 9 binding energies of H, O and small molecules on Ru, Rh and Ir, derived from measurements, the mean absolute error was 0.33 eV (29% of the mean size) in rev-vdW-DF2, 0.49 (43%) in r²SCAN+rVV10, 0.33 (29%) in optB88-vdW and 0.29 (25%) in RPBE. In rev-vdW-DF2, all of them were too strong. RPBE's error is mostly that of NH₃ and two alkanes, which it binds too weakly or not at all. In rev-vdW-DF2, 7 differences between them of over 0.2 eV (0.61 on average) were 25% off, and 100% had the right sign. So rev-vdW-DF2 missed our pass mark (0.2 eV and 25%, with differences under 50% off and 85% right in sign). Trends between faces are barely tested. No measured case had a halogen, a precursor or a large ligand, or was on Mo or a compound."], "this_network": {"fragments": 33, "steps": {"with a saddle": 35, "with no saddle on their lowest proposed path": 2, "dropped, since a fragment of theirs falls apart by itself": 4, "left out for want of a value": 1}, "layers": 9, "left_out": ["NH3* + Cl* → NH2* + HCl*"]}, "how_steps_are_given": "Each functional's list is the reaction energy and the barrier (electronic, in eV), and log10 of the rate constant per second at 200, 300 and 400 °C. All are for the bare face, and count from reactants that lie apart, so crowding changes them. A rate is the constant times each reactant's coverage, and a landing's is for one site at its dose's pressure. The bonds and the prefactor are rev-vdW-DF2's, and the prefactor goes with the electronic barrier at 300 °C. The lists of fastest steps rank only scissions, chosen transfers and desorption, and not additions or most other reverse steps, which may be faster.", "cycle": {"simulation": "rev-vdW-DF2's at 275 °C", "outcome": "self-limited growth", "its last cycle's balance for each Rh atom, to two figures, without traces but with side reactions, which an endless supply of gas can make huge": "0.45 [RhCl(PF3)2]2(g) + 0.11 RhCl(PF3)2(g) + 6.2 NH3(g) → Rh(s) + 2 PF3(g) + 8.8 H2(g) + 3.1 N2(g) + HCl(g)", "route": "One closed route along that cycle's net flows, for one unit of Rh. Others run beside it, so its net reaction needn't be the balance.", "net": {"reaction": "1/2 [RhCl(PF3)2]2(g) + 1/3 NH3(g) → Rh(s) + 2 PF3(g) + 1/6 N2(g) + HCl(g)", "electronic energy, and free energy at 200, 300 and 400 °C with each gas at 1 bar, in eV": {"rev-vdW-DF2": [1.33, -0.64, -1.0, -1.36], "r²SCAN+rVV10": [1.96, -0.02, -0.38, -0.73], "optB88-vdW": [1.39, -0.59, -0.95, -1.3], "RPBE": [1.18, -0.8, -1.16, -1.51]}, "agreement": "The functionals agree on the sign at 300 °C, where they differ by up to 0.78 eV, or 89% of its mean size.", "by_other_methods": {"about": "Enthalpy at 298 K, partly from measurement. The gases and the solid's free atoms are in each method, in Gaussians, with rev-vdW-DF2's vibrations. The atoms condense by their elements' measured enthalpies of sublimation (CRC Handbook, 2000), and a compound forms from its elements in rev-vdW-DF2. It has no spin–orbit coupling, whose lowering of a heavy atom would put deposition further downhill. No rate or simulation uses it. Against the tabulated enthalpies of 12 reductions of gaseous halides and oxides by H₂, the mean absolute error was 0.46 eV (20% of the mean size) in ωB97M-V, 0.55 (23%) in ωB97M(2) and 0.35 (15%) in CCSD(T). So ωB97M-V missed our pass mark (0.5 eV and 15%). On the 26 reactions by which the slabs' methods were checked, the mean absolute error was 0.72 eV (21% of the mean size) in ωB97M-V, 0.85 (25%) in ωB97M(2) and 0.32 (9.4%) in CCSD(T). On the 3 that burn ligands, the mean absolute error was 1.68 eV (2.7% of the mean size) in ωB97M-V, 1.68 (2.7%) in ωB97M(2) and 0.32 (2.1%) in CCSD(T) (on the 1 that gave a value). No scored case had Rh or Ir.", "enthalpy_at_25_°C_eV": {"ωB97M-V": 0.83, "ωB97M(2)": 1.35}}}, "doses": [{"dose": "[RhCl(PF3)2]2", "sum": "1/2 [RhCl(PF3)2]2(g) → Rh(s) + 2 PF3(g) + Cl*", "steps": [{"step": "[RhCl(PF3)2]2(g) → 2 RhCl(PF3)2*", "times": "1/2", "rev-vdW-DF2": [-5.56, 0.0, 3.5, 3.5, 3.4], "r²SCAN+rVV10": [-6.58, 0.0, 3.5, 3.5, 3.4], "optB88-vdW": [-5.61, 0.0, 3.5, 3.5, 3.4], "RPBE": [-2.56, 0.0, 3.5, 2.3, 0.3]}, {"step": "RhCl(PF3)2* → RhCl(PF3)* + PF3*", "rev-vdW-DF2": [-0.25, 0.05, 11.5, 11.6, 11.6], "r²SCAN+rVV10": [-0.18, 0.07, 11.3, 11.4, 11.5], "optB88-vdW": [-0.24, 0.05, 11.4, 11.5, 11.6], "RPBE": [-0.47, 0.07, 11.2, 11.3, 11.4], "bonds_at_the_saddle": "Rh–P 3.25 Å", "log10_prefactor": 12.0}, {"step": "RhCl(PF3)* → RhCl* + PF3*", "rev-vdW-DF2": [-0.11, 0.12, 11.2, 11.4, 11.5], "r²SCAN+rVV10": [-0.1, 0.0, 12.4, 12.4, 12.4], "optB88-vdW": [-0.12, 0.14, 11.0, 11.2, 11.4], "RPBE": [-0.28, 0.34, 8.9, 9.5, 9.9], "bonds_at_the_saddle": "Rh–F 2.54 Å", "log10_prefactor": 12.5}, {"step": "PF3* → PF3(g)", "times": "2", "rev-vdW-DF2": [1.85, 1.85, -2.3, 0.9, 3.2], "r²SCAN+rVV10": [2.31, 2.31, -7.2, -3.1, -0.3], "optB88-vdW": [1.85, 1.85, -2.3, 0.9, 3.1], "RPBE": [1.27, 1.27, 3.9, 6.1, 7.5], "log10_prefactor": 17.2}, {"step": "RhCl* → Rh* + Cl*", "rev-vdW-DF2": [-0.23, 0.17, 10.5, 10.8, 11.0], "r²SCAN+rVV10": [-0.38, 0.08, 11.5, 11.7, 11.7], "optB88-vdW": [-0.2, 0.17, 10.5, 10.8, 11.0], "RPBE": [0.12, 0.41, 8.0, 8.7, 9.3], "bonds_at_the_saddle": "Rh–Cl 2.54 Å", "log10_prefactor": 12.3}, {"step": "Rh* → Rh(s)", "reaction_energy_eV": {"rev-vdW-DF2": -0.83, "r²SCAN+rVV10": -0.84, "optB88-vdW": -0.76, "RPBE": -0.67}}]}, {"dose": "NH3", "sum": "1/3 NH3(g) + Cl* → 1/6 N2(g) + HCl(g)", "steps": [{"step": "NH3(g) → NH3*", "times": "1/3", "rev-vdW-DF2": [-1.17, 0.0, 5.3, 5.2, 5.2], "r²SCAN+rVV10": [-1.29, 0.0, 5.3, 5.2, 5.2], "optB88-vdW": [-1.16, 0.0, 5.3, 5.2, 5.2], "RPBE": [-0.64, 0.0, 5.3, 5.2, 5.2]}, {"step": "NH3* → NH2* + H*", "times": "1/3", "rev-vdW-DF2": [-0.17, 0.98, 3.0, 4.5, 5.6], "r²SCAN+rVV10": [-0.27, 0.96, 3.2, 4.7, 5.8], "optB88-vdW": [-0.14, 1.03, 2.4, 4.1, 5.2], "RPBE": [0.01, 1.15, 1.2, 3.0, 4.3], "bonds_at_the_saddle": "N–H 1.43 Å", "log10_prefactor": 13.1}, {"step": "NH2* → NH* + H*", "times": "1/3", "rev-vdW-DF2": [-0.17, 1.12, 3.4, 5.1, 6.4], "r²SCAN+rVV10": [-0.25, 1.15, 3.1, 4.9, 6.1], "optB88-vdW": [-0.1, 1.18, 2.8, 4.6, 5.9], "RPBE": [-0.01, 1.22, 2.3, 4.2, 5.6], "bonds_at_the_saddle": "N–H 1.56 Å", "log10_prefactor": 15.0}, {"step": "NH* → H* + N*", "times": "1/3", "rev-vdW-DF2": [0.2, 1.38, 0.4, 2.7, 4.3], "r²SCAN+rVV10": [0.18, 1.46, -0.4, 2.0, 3.8], "optB88-vdW": [0.23, 1.43, -0.1, 2.3, 4.0], "RPBE": [0.2, 1.39, 0.3, 2.6, 4.3], "bonds_at_the_saddle": "N–H 1.49 Å", "log10_prefactor": 14.9}, {"step": "Cl* + H* → HCl(g)", "note": "No minimum was found for HCl*, whose pieces stand for it.", "rev-vdW-DF2": [2.08, 2.08, -6.7, -2.9, -0.2], "r²SCAN+rVV10": [2.45, 2.45, -10.7, -6.2, -3.0], "optB88-vdW": [2.03, 2.03, -6.2, -2.5, 0.1], "RPBE": [1.33, 1.33, 1.3, 3.7, 5.4], "log10_prefactor": 15.4}, {"step": "2 N* → N2*", "times": "1/6", "rev-vdW-DF2": [0.43, 1.8, -6.8, -3.4, -1.0], "r²SCAN+rVV10": [0.47, 1.93, -8.1, -4.5, -2.0], "optB88-vdW": [0.36, 1.71, -5.8, -2.6, -0.4], "RPBE": [0.34, 1.66, -5.3, -2.2, 0.0], "bonds_at_the_saddle": "N–N 1.89 Å", "log10_prefactor": 12.5}, {"step": "N2* → N2(g)", "times": "1/6", "rev-vdW-DF2": [0.74, 0.74, 9.1, 10.4, 11.3], "r²SCAN+rVV10": [0.94, 0.94, 7.0, 8.6, 9.8], "optB88-vdW": [0.65, 0.65, 10.1, 11.2, 12.0], "RPBE": [-0.09, 0.0, 13.0, 13.1, 13.1], "log10_prefactor": 16.9}]}]}, "competing_reactions": {"fastest_steps_of_each_reactant_and_ligand": {"RhCl(PF3)2*": [{"step": "RhCl(PF3)2* → Rh(PF3)2* + Cl*, with no saddle by assumption", "note": "Many starts of RhCl(PF3)2* fell apart as they relaxed on the learned potential PET-MAD, so the simulation lets it split and rejoin with no saddle, beside any path that has one. DFT didn't test that.", "reaction_energy_eV": {"rev-vdW-DF2": -0.36, "r²SCAN+rVV10": -0.57, "optB88-vdW": -0.26, "RPBE": 0.02}}, {"step": "RhCl(PF3)2* → RhCl(PF3)* + PF3*", "values": "as above"}, {"step": "RhCl(PF3)2* → Rh(PF3)2* + Cl*", "rev-vdW-DF2": [-0.36, 0.21, 9.9, 10.2, 10.5], "r²SCAN+rVV10": [-0.57, 0.23, 9.7, 10.1, 10.4], "optB88-vdW": [-0.26, 0.22, 9.7, 10.1, 10.4], "RPBE": [0.02, 0.21, 9.9, 10.3, 10.5], "bonds_at_the_saddle": "Rh–Cl 3.23 Å", "log10_prefactor": 12.1}, {"step": "RhCl(PF3)2* → RhCl(PF3)2(g)", "rev-vdW-DF2": [3.95, 3.95, -24.0, -16.8, -11.8], "r²SCAN+rVV10": [4.56, 4.56, -30.5, -22.2, -16.4], "optB88-vdW": [4.0, 4.0, -24.5, -17.3, -12.2], "RPBE": [2.1, 2.1, -4.3, -0.6, 2.0], "log10_prefactor": 17.9}], "NH3*": [{"step": "NH3* + F* → NH2* + HF*", "rev-vdW-DF2": [0.28, 0.63, 6.3, 7.3, 7.9], "r²SCAN+rVV10": [0.4, 0.69, 5.8, 6.8, 7.5], "optB88-vdW": [0.33, 0.68, 5.8, 6.8, 7.5], "RPBE": [0.2, 0.68, 5.8, 6.8, 7.5], "bonds_at_the_saddle": "N–H 1.43 Å, H–F 1.08 Å", "log10_prefactor": 12.8}, {"step": "NH3* → NH3(g)", "rev-vdW-DF2": [1.17, 1.17, 3.5, 5.5, 6.8], "r²SCAN+rVV10": [1.29, 1.29, 2.2, 4.3, 5.8], "optB88-vdW": [1.16, 1.16, 3.6, 5.5, 6.8], "RPBE": [0.64, 0.64, 9.1, 10.1, 10.7], "log10_prefactor": 15.7}, {"step": "NH3* → NH2* + H*", "values": "as above"}], "PF3*": [{"step": "PF3* → PF2* + F*", "rev-vdW-DF2": [0.05, 0.91, 3.4, 5.0, 6.2], "r²SCAN+rVV10": [-0.06, 0.97, 2.8, 4.5, 5.8], "optB88-vdW": [0.11, 0.93, 3.2, 4.9, 6.1], "RPBE": [0.24, 1.09, 1.5, 3.4, 4.8], "bonds_at_the_saddle": "F–P 2.28 Å", "log10_prefactor": 13.1}, {"step": "PF3* → PF3(g)", "values": "as above"}]}, "the_precursor_alone": {"about": "One dose and purge of the precursor on the clean face at 400 °C, in rev-vdW-DF2's simulation.", "gases_given_off_less_taken_up_per_nm2": {"PF3(g)": 17, "[RhCl(PF3)2]2(g)": -2.9, "RhCl(PF3)2(g)": -2.8, "Cl2(g)": 0.82}, "left_on_each_nm2": {"Cl*": 6.9}, "doubt": "For its gases to leave at 400 °C, the model's crowding has to weaken their binding: Cl2's by at least 2.6 eV. On a real face they may stay, or react in another way.", "one_of_its_routes": "[RhCl(PF3)2]2(g) → 2 Rh(s) + 4 PF3(g) + 2 Cl*", "steps": [{"step": "[RhCl(PF3)2]2(g) → 2 RhCl(PF3)2*", "values": "as above"}, {"step": "RhCl(PF3)2* → RhCl(PF3)* + PF3*", "times": "2", "values": "as above"}, {"step": "RhCl(PF3)* → RhCl* + PF3*", "times": "2", "values": "as above"}, {"step": "PF3* → PF3(g)", "times": "4", "values": "as above"}, {"step": "RhCl* → Rh* + Cl*", "times": "2", "values": "as above"}, {"step": "Rh* → Rh(s)", "times": "2", "values": "as above"}]}, "by_thermodynamics": {"about": "Each reactant's most favourable overall reaction by itself or with the film, whatever its rate, among the calculated solids and this network's gases, by rev-vdW-DF2's free energy at 300 °C.", "[RhCl(PF3)2]2": {"reaction": "[RhCl(PF3)2]2(g) → 2 Rh(s) + 4 PF3(g) + Cl2(g)", "electronic energy, and free energy at 200, 300 and 400 °C with each gas at 1 bar, in eV": {"rev-vdW-DF2": [3.83, 0.48, -0.14, -0.76], "r²SCAN+rVV10": [5.17, 1.83, 1.2, 0.59], "optB88-vdW": [3.93, 0.59, -0.03, -0.65], "RPBE": [3.63, 0.29, -0.34, -0.95]}, "agreement": "The functionals disagree on the sign at 300 °C, where they differ by up to 1.54 eV, or 360% of its mean size."}, "NH3": {"reaction": "NH3(g) → 3/2 H2(g) + 1/2 N2(g)", "electronic energy, and free energy at 200, 300 and 400 °C with each gas at 1 bar, in eV": {"rev-vdW-DF2": [0.84, -0.01, -0.12, -0.24], "r²SCAN+rVV10": [0.99, 0.14, 0.03, -0.09], "optB88-vdW": [0.77, -0.08, -0.19, -0.31], "RPBE": [0.8, -0.05, -0.16, -0.28]}, "agreement": "The functionals disagree on the sign at 300 °C, where they differ by up to 0.22 eV, or 176% of its mean size."}}, "decomposition_in_the_gas": {"method": "Single points in Gaussian bases in our DFT code, on PBE0-D3(BJ) structures, for the single steps that a search with the learned potential OrbMol-v2 found likeliest. Saddles have transition-state theory's rates, and bonds that break without one a ceiling, from rejoining at every collision. The rates are for 10 Pa of the vapour in 100 Pa of N2, and are forward ones alone, so less is lost where the products rejoin. Surfaces, chains and routes of several steps aren't counted, and can be far faster. Against 5 measured rates of silanes' and aluminium alkyls' eliminations at high pressure, the rates were off by a mean factor of 18.1 in ωB97M-V, 19.8 in PBE0-D3(BJ) and 86.0 in r²SCAN-D4. As free-energy barriers, in ωB97M-V, 8 differences between them of over 0.2 eV (0.68 on average) were 29% off, and 100% had the right sign. So ωB97M-V missed our pass mark (tenfold, with differences under 50% off and 85% right in sign). No transition metal's rate was checked, nor the slowing at low pressure. These rates aren't in the simulation.", "[RhCl(PF3)2]2": {"fastest_at_400_°C": "Rh2Cl2(PF3)4 → Rh2Cl2(PF3)3 + PF3", "log10 of a ceiling on the calculated channels' forward rate per second at 200, 300 and 400 °C": {"ωB97M-V": [-3.0, 1.0, 3.8], "PBE0-D3(BJ)": [-5.1, -0.7, 2.4], "r²SCAN-D4": [-7.0, -2.3, 1.1], "ωB97M(2)": [-5.8, -1.3, 1.9]}, "notes_on_the_results": {"doubts": ["The splitting of Rh2Cl2(PF3)4 isn't counted as decomposition. In ωB97M-V, under 0.1% of the formula units in 10 Pa are single RhCl(PF3)2 at 100 °C, and 0.626% at 400 °C. The total lacks their reactions with each other, and the oligomers' own channels, but for a neutral ligand's loss."]}}, "NH3": {"fastest_at_400_°C": "NH3 → NH2 + H", "log10 of a ceiling on the calculated channels' forward rate per second at 200, 300 and 400 °C": {"ωB97M-V": [-38.2, -29.6, -23.6], "PBE0-D3(BJ)": [-36.8, -28.6, -22.7], "r²SCAN-D4": [-36.3, -28.1, -22.3], "ωB97M(2)": [-38.4, -29.8, -23.8], "CCSD(T)": [-37.9, -29.4, -23.5]}}}}, "simulated_growth": {"about": "Simulated every 25 °C. Growth is the metal's atoms a nm² in the last cycle, and counts from 0.15. It's unlimited, as in chemical vapour deposition, if it's over 30 or if a dose of the precursor by itself still deposits over a quarter as much after 200 to 1,900 s of it, on the shared steps, which lack any traps or routes that this cycle's add. That deposit may then still be changing, by tenfold or more. What one reactant deposits otherwise is named at about that share, and etching is a net loss of the metal. Such rates assume an endless supply of gas. Self-limited growth needn't be saturated, since the cycle may clear the residues that stop a reactant by itself. A window is where growth is self-limited, the metal's share of the deposit is within 9 at.% of the film's, the precursor doesn't go on depositing with its residues, and no foreign solid is named. One is named only if it's favoured at the end of every dose (in unlimited growth, of the precursor's), among the elements and the incomplete set of compounds, nearly all binary, that were calculated. The face also has to hold over one atom a nm² of each of its foreign elements, even if only in whole ligands, so a solid may be favoured within a window too. Of several, the one that gains most for each of its atoms is named, though another may be more stable. All four functionals put every checked deposition from a halide, a carbonyl or RuO4 too far uphill, by about half of its enthalpy's mean size, so a lack of growth, or etching, may be false even where they agree.", "doubt": "Its outcome depends on steps whose tops weren't found. Near or below the simulated amounts of N*, DFT's layers rebuild the face or react, so their saturation is unsure, and a real face may go on reacting. Whether rev-vdW-DF2 has a window rests on which adsorbates are assumed to crowd each other.", "rev-vdW-DF2": {"outcomes": {"50 to 175 °C": "no growth of Rh", "200 to 325 °C": "self-limited growth", "350 to 650 °C": "unlimited growth, with solid Rh2P favoured"}, "°C": [100, 150, 200, 250, 300, 350, 400], "Rh in a cycle": [0, 0.08, 0.37, 1.3, 1.7, 1.1, 0.97], "Rh from the precursor alone": [0, 0, 0, 0, 0.012, 0.27, 1.6], "still_changing_in_the_last_cycle": "50 to 75 and 300 to 350 °C", "earlier_cycles_that_did_grow_where_the_last_doesn't,_if_ten_or_more": {"75 °C": 16, "100 °C": 13}, "at_175_°C_where_the_cycles_give_no_growth": {"left_on_each_nm2": {"N*": 6.9, "Cl*": 6.8}, "most_limiting_step": "Cl* + H* → HCl(g), in the dose and purge of NH3. Its barrier on the bare face is 2.08 eV. Made ten times faster both ways, it raises the growth a few cycles later from 0.15 to 0.32, the most of 12 tried that pile up no residue. Over the last 20 of 200 more cycles the mean growth is 0.32 with that haste, and 0.15 without."}}, "r²SCAN+rVV10": {"outcomes": {"50 to 150 °C": "no growth of Rh", "175 to 400 °C": "self-limited growth", "425 to 650 °C": "unlimited growth, with solid Rh2P favoured"}, "°C": [100, 150, 200, 250, 300, 350, 400], "Rh in a cycle": [0.021, 0.082, 1.0, 2.1, 3.0, 2.2, 1.2], "Rh from the precursor alone": [0, 0, 0, 0, 0, 0, 0.098], "still_changing_in_the_last_cycle": "50, 100 and 325 to 400 °C", "earlier_cycles_that_did_grow_where_the_last_doesn't,_if_ten_or_more": {"50 °C": 28, "75 °C": 12, "125 °C": 12}, "at_150_°C_where_the_cycles_give_no_growth": {"left_on_each_nm2": {"Cl*": 7.5, "N*": 6.9}, "most_limiting_step": "2 N* → N2*, in the dose and purge of NH3. Its barrier on the bare face is 1.93 eV. Made ten times faster both ways, it raises the growth a few cycles later from 0.082 to 0.25, the most of 12 tried that pile up no residue. Over the last 20 of 200 more cycles the mean growth is 0.25 with that haste, and 0.082 without."}}, "optB88-vdW": {"outcomes": {"50 to 200 °C": "no growth of Rh", "225 to 350 °C": "self-limited growth", "375 to 650 °C": "unlimited growth, with solid Rh2P favoured"}, "°C": [100, 150, 200, 250, 300, 350, 400], "Rh in a cycle": [0.014, 0.047, 0.08, 0.45, 1.3, 0.96, 0.91], "Rh from the precursor alone": [0, 0, 0, 0, 0.015, 0.14, 1.4], "still_changing_in_the_last_cycle": "75 to 100 and 300 to 350 °C", "earlier_cycles_that_did_grow_where_the_last_doesn't,_if_ten_or_more": {"50 °C": 18, "75 °C": 11}, "at_200_°C_where_the_cycles_give_no_growth": {"left_on_each_nm2": {"N*": 6.9, "Cl*": 6.8}, "most_limiting_step": "Cl* + H* → HCl(g), in the dose and purge of NH3. Its barrier on the bare face is 2.03 eV. Made ten times faster both ways, it raises the growth a few cycles later from 0.08 to 0.22, the most of 13 tried that pile up no residue. Over the last 20 of 200 more cycles the mean growth is 0.22 with that haste, and 0.08 without."}}, "RPBE": {"outcomes": {"50 to 225 °C": "no growth of Rh", "250 to 350 °C": "self-limited growth", "375 to 650 °C": "unlimited growth"}, "°C": [100, 150, 200, 250, 300, 350, 400], "Rh in a cycle": [0.045, 0.019, 0.076, 0.28, 1.5, 7.0, 12], "Rh from the precursor alone": [0, 0, 0, 0.009, 0.11, 0.98, 6.2], "still_changing_in_the_last_cycle": "125 °C", "earlier_cycles_that_did_grow_where_the_last_doesn't,_if_ten_or_more": {"150 °C": 38, "175 °C": 28, "200 °C": 16, "225 °C": 45}, "at_225_°C_where_the_cycles_give_no_growth": {"left_on_each_nm2": {"Cl*": 6.8, "N*": 6.4}, "most_limiting_step": "NH3* → NH2* + H*, in the dose and purge of NH3. Its barrier on the bare face is 1.15 eV. Made ten times faster both ways, it raises the growth a few cycles later from 0.13 to 0.24, the most of 9 tried that pile up no residue. Over the last 20 of 200 more cycles the mean growth is 0.24 with that haste, and 0.11 without."}}, "rev-vdW-DF2, if every adsorbate crowds every other": {"50 to 325 °C": "no growth of Rh", "350 °C": "unlimited growth", "375 to 650 °C": "unlimited growth, with solid Rh2P favoured"}, "rev-vdW-DF2, if a metal atom can join or leave the film with one halogen, as at a kink": {"50 to 175 °C": "no growth of Rh", "200 to 325 °C": "self-limited growth", "350 to 650 °C": "unlimited growth, with solid Rh2P favoured"}}, "one_simulated_cycle": {"about": "Cycle 100 of rev-vdW-DF2's simulation at 275 °C, on each nm². Only the largest amounts are given.", "doses": [{"dose": "[RhCl(PF3)2]2", "gases_given_off_less_taken_up": {"PF3(g)": 3.5, "[RhCl(PF3)2]2(g)": -0.79, "RhCl(PF3)2(g)": -0.19}, "left_after_its_purge": {"N*": 6.9, "Cl*": 6.5, "PF*": 0.57, "P*": 0.11}}, {"dose": "NH3", "gases_given_off_less_taken_up": {"H2(g)": 16, "NH3(g)": -11, "N2(g)": 5.5, "HCl(g)": 1.8, "HF(g)": 0.024}, "left_after_its_purge": {"N*": 6.9, "Cl*": 4.8, "PF*": 0.55, "P*": 0.13}}], "atoms_still_piling_up_in_each_cycle": {"P": 0.011, "F": 0.008}}, "simulated_window_up_to_400_°C": {"rev-vdW-DF2": "200 to 325 °C", "r²SCAN+rVV10": "175 to 400 °C", "optB88-vdW": "225 to 350 °C", "RPBE": "250 to 350 °C", "agreement": "All have one, and share 250 to 325 °C.", "rev-vdW-DF2, if every adsorbate crowds every other": "none", "rev-vdW-DF2, if the steps whose tops weren't found have no barrier": "150 to 325 °C", "rev-vdW-DF2, if a metal atom can join or leave the film with one halogen, as at a kink": "200 to 325 °C"}}